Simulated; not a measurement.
{"formula": "Tl2TiI2Br4", "space_group": "I4/mmm", "property": "effective masses", "method": {"name": "r²SCAN+rVV10 without spin–orbit coupling or phonons, as the bare bands' conductivity masses, averaged over each edge's carriers at 300 K", "program": "The DFT code and BoltzTraP2 26.3.1", "known_error": "In our tests against HSE06 with spin–orbit coupling, r²SCAN's mean masses were 8% off for the electrons of 12 semiconductors and 13% off for the holes of nine, which were mostly too light."}, "notes": ["A carrier's mass is the harmonic mean over directions.", "The distance to the next band is the least at one k-point, among the states within 0.1 eV of the edge.", "Spin–orbit coupling on its heavy atoms can change the masses markedly.", "Coordinates of k are in the reciprocal axes of the conventional cell.", "The remaining notes are on the crystal's structure and ground state.", "The gap of a halide in r²SCAN+rVV10 is typically 25 to 35% too narrow, by our tests."], "structure": {"cell": {"a": 7.241, "c": 11.098}, "sites": [["Tl", "4d", 0, 0.5, 0.25], ["Ti", "2a", 0, 0, 0], ["I", "4e", 0, 0, 0.2509], ["Br", "8h", 0.2422, 0.2422, 0]], "relaxed_in": "r²SCAN+rVV10", "starting_structure": "a calculated one from the Alexandria database"}, "values": {"electron_mass_mₑ": 2.1, "electron_masses_by_direction_mₑ": {"in the ab plane": 3.1, "along c": 1.2}, "electron_density_of_states_mass_mₑ": 4.2, "effective_density_of_conduction_states_at_300_K_per_cm3": 2.1e+20, "conduction_bottom_at": "Γ", "distance_to_the_next_conduction_band_eV": 0.0, "hole_mass_mₑ": 0.77, "hole_masses_by_direction_mₑ": {"in the ab plane": 0.79, "along c": 0.75}, "hole_density_of_states_mass_mₑ": 1.2, "effective_density_of_valence_states_at_300_K_per_cm3": 3.3e+19, "valence_top_at": "zone-boundary point k = (0.5, 0.5, 0)", "distance_to_the_next_valence_band_eV": 0.33}, "ground_state": {"method": "r²SCAN+rVV10", "program": "dft", "energy_above_hull_meV_per_atom": 13, "magnetic_order": "none"}, "notes_on_the_results": {"notes": ["Two bands meet at the conduction bottom, to within 5 meV."]}, "run_times": {"this_property": ["r²SCAN+rVV10 single point with band energies (9 atoms, 32 k-points, bands at 27 k-points): 9 s on 4 vCPUs (Intel Xeon).", "r²SCAN+rVV10 single point with band energies, 4 runs (9 atoms, 32 k-points): from 12 s (bands at 162 k-points) to 16 s (bands at 320 k-points) on 16 vCPUs, summing to 57 s.", "BoltzTraP2, band interpolation and Boltzmann transport (9 atoms, 7 bands, 404 irreducible k-points): 5 s on 4 vCPUs (Intel Xeon).", "Together these used 16 vCPU-minutes."]}}